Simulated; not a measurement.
{"material": "amorphous SiO₂/largely crystalline HfO₂ with an oxide layer of 75% Nb and 25% Be", "family": "dipole layers between amorphous silica and largely crystalline hafnia", "design": {"dopant": "Nb", "codopant": "Be", "share": 25}, "added_cations_1e14_per_cm2": {"Be": 1.81, "Nb": 5.44}, "method": "Learned potentials made this structure. NEP89 quenched the two films, and PET-MAD relaxed them, and then, with every mass set to 25 u, melted the middle of the stack at 5000 K, held it at 3200 K for 4.5 ps, cooled it to 1400 K in 9 ps and then to 100 K, and relaxed it. r²SCAN at 500 eV (PAW, Γ point, dipole correction) then relaxed it for up to 12 steps, towards 0.12 eV/Å. Atoms tagged 0 stayed where the potentials put them, and those tagged 2 moved as one body. The undoped stacks' and crystalline oxides' values were calculated beforehand in the DFT code, with the same PAW files. A threshold shift is the vacuum step of a blank, which is the same stack with a layer of HfO₂, less this stack's.", "check_against_measurements": "This method missed its check: for six elements, differences between mean shifts were 0.32 V off, where 0.25 was allowed and predicting no change gives 0.44. That supports a large change's direction, and not its size. The other quantities are unchecked. No measured shift was compared for Be. No measured shift was compared for Nb.", "limits": "There is no silicon channel, gate metal or fixed charge, and the layer was put at the interface by hand. The potentials have no explicit long-range electrostatics. PET-MAD's energies favour large dipoles more than r²SCAN's do, so it probably exaggerates differences between layers. The slab's free faces can set its gap. The melt's height is fixed by an assumed volume for each oxide, which the added thickness mostly repeats.", "note": "This is one small glass. Its step scatters from glass to glass by 0.6 to 1.2 V, depending on the layer, so only the mean of many is a prediction. A state's shares are as the DFT code divides it among the atoms, and another division would give other shares.", "zero_of_the_shifts": "The blank only adds HfO₂ to HfO₂, which should shift nothing, yet its vacuum step lies 0.26 ± 0.05 V from that of the stack with no layer, for an unknown cause. So the zero of these shifts is unsure by about that much, and those from the blank were mostly more negative than the measured ones. This layer's mean shift is negative from the blank and positive from the stack with no layer, so the calculation doesn't show which way it moves a threshold.", "threshold_shift_of_all_cells_V": {"mean": -0.161, "standard_error": 0.064, "cells": 128, "mean_from_the_stack_with_no_layer": 0.104}, "r2SCAN": {"vacuum_step_hafnia_less_silica_eV": -2.085, "slab_gap_eV": 3.179, "highest_filled_state_shares": {"O": 0.95, "Si": 0.03, "Hf": 0.0, "Nb": 0.01, "Be": 0.01}, "lowest_empty_state_shares": {"O": 0.31, "Si": 0.01, "Hf": 0.02, "Nb": 0.65, "Be": 0.01}, "threshold_shift_V": 0.308, "largest_force_left_eV_per_angstrom": 0.064, "dopants": {"Be": {"effective_coordination_number": 3.3, "oxygen_bond_angstrom": 1.571, "share_of_its_oxygens_on_Si": 0.29, "share_of_its_oxygens_on_Hf": 0.57}, "Nb": {"effective_coordination_number": 4.8, "oxygen_bond_angstrom": 1.919, "share_of_its_oxygens_on_Si": 0.33, "share_of_its_oxygens_on_Hf": 0.5}}, "Si_O_Si_bridges": 40, "oxygens_on_one_Si": 16, "O_O_bonds": 0}, "structure_from_the_learned_potentials": {"cell_angstrom": [10.5, 10.5, 30.0], "elements": "O O Si O Si Si Si O O O O Si O O O O O O O Si O Si O Si O Si Si O O Si O Si O O O O O Si O O Si O Si Si O O Si O O O O Si Si O O O Si O Si O O O O O O O O Si O Si Si O O O O O Hf O O Hf Hf Hf O O Hf O O O O O Hf O O Hf Hf Hf Hf O O O O O Hf O Hf O O O Hf O O O O O O O Hf Hf Hf Hf Hf O Hf Hf O O O O O O Hf O O Hf O O O Hf O O Hf O O O O Nb O O O Be O Nb O O Nb Nb Be O O O O O Nb Nb O O O O O", "tags": "1010111001001001011010101001001001000011101110100000010011100111011000101121211111112112222112121211112112212112222211111121211111112111122111111111111111111111111111111", "positions_angstrom": [[3.515, 1.218, 10.134], [4.858, 1.587, 7.801], [5.062, 6.982, 9.594], [4.294, 5.002, 6.879], [0.666, 3.824, 11.517], [2.556, 1.382, 11.431], [8.344, 10.156, 16.865], [9.667, 4.363, 6.284], [8.791, 8.791, 8.427], [2.015, 2.908, 11.415], [9.619, 6.216, 7.947], [8.195, 3.984, 6.904], [4.353, 6.338, 10.887], [8.882, 0.385, 5.332], [7.023, 5.058, 6.548], [1.085, 5.323, 11.034], [2.601, 3.229, 6.068], [6.123, 4.687, 12.045], [7.577, 2.314, 10.696], [2.325, 1.642, 6.168], [10.074, 3.212, 10.446], [7.65, 1.052, 6.178], [9.426, 0.572, 16.076], [9.894, 7.629, 8.683], [10.495, 6.906, 12.848], [5.708, 5.776, 7.136], [1.197, 8.036, 6.408], [2.195, 7.657, 11.639], [0.794, 8.129, 8.005], [0.125, 5.529, 6.853], [5.927, 8.297, 9.969], [8.999, 10.402, 8.433], [2.305, 1.253, 7.772], [1.18, 0.44, 11.365], [0.942, 1.291, 5.426], [7.701, 0.554, 7.73], [5.988, 5.991, 8.724], [3.509, 1.893, 8.678], [6.892, 10.095, 11.537], [4.801, 8.418, 12.346], [3.694, 7.208, 12.09], [0.524, 9.231, 5.555], [6.243, 8.582, 11.526], [2.032, 9.463, 16.634], [0.168, 9.29, 13.641], [8.339, 3.732, 8.501], [7.398, 5.644, 12.026], [3.242, 3.494, 8.688], [4.696, 9.592, 7.244], [5.389, 7.23, 6.474], [7.774, 2.646, 6.125], [4.857, 0.524, 6.543], [4.173, 8.086, 7.152], [8.289, 5.034, 10.813], [3.883, 7.493, 8.646], [3.593, 0.827, 5.559], [8.526, 3.568, 10.11], [0.362, 1.47, 20.031], [0.755, 6.858, 11.42], [1.544, 5.079, 7.513], [6.196, 0.616, 5.645], [6.772, 7.836, 19.891], [3.288, 0.885, 12.764], [10.281, 7.493, 10.268], [0.556, 6.672, 5.787], [9.012, 0.295, 9.994], [0.092, 3.788, 12.998], [10.387, 0.167, 5.912], [2.803, 8.039, 6.291], [2.924, 4.26, 7.283], [7.981, 0.785, 11.152], [10.269, 0.291, 7.523], [5.038, 2.777, 21.425], [8.542, 1.008, 21.867], [6.101, 4.552, 22.844], [8.62, 8.832, 17.739], [1.826, 6.298, 23.821], [5.029, 6.301, 21.491], [8.102, 4.693, 16.357], [1.159, 6.218, 20.048], [5.398, 6.335, 19.302], [8.87, 2.544, 16.554], [1.895, 9.616, 18.244], [8.505, 8.05, 21.801], [9.511, 1.05, 23.599], [3.79, 4.666, 19.801], [6.966, 9.945, 16.003], [6.099, 1.052, 22.851], [8.297, 2.799, 23.945], [3.156, 8.05, 23.782], [6.989, 6.304, 22.226], [0.697, 8.086, 20.376], [9.776, 9.949, 19.806], [1.826, 9.796, 23.824], [4.056, 8.043, 21.968], [6.99, 2.801, 22.226], [1.774, 2.788, 19.957], [8.295, 6.294, 23.941], [7.193, 10.255, 20.176], [4.325, 2.617, 16.065], [7.01, 5.436, 20.194], [5.529, 7.891, 17.785], [9.513, 4.55, 23.586], [8.792, 7.28, 15.276], [3.157, 1.524, 14.645], [3.152, 1.048, 23.772], [0.075, 2.792, 22.882], [4.022, 7.987, 19.88], [6.99, 9.802, 22.229], [8.575, 4.617, 21.871], [0.444, 4.322, 20.375], [8.295, 9.796, 23.952], [0.074, 6.297, 22.885], [0.073, 9.796, 22.894], [6.099, 8.052, 22.853], [0.786, 4.545, 24.658], [4.125, 4.518, 21.946], [4.036, 1.099, 21.922], [4.283, 3.754, 17.896], [8.789, 4.481, 19.846], [1.4, 4.652, 16.653], [3.522, 6.26, 13.426], [9.512, 8.05, 23.594], [8.851, 8.206, 19.659], [3.154, 4.552, 23.77], [2.517, 9.696, 21.903], [2.954, 1.056, 20.158], [2.58, 2.927, 21.91], [10.466, 3.411, 15.774], [2.199, 0.402, 15.959], [5.496, 9.358, 19.335], [4.997, 9.834, 21.364], [0.786, 1.05, 24.668], [8.731, 1.206, 19.743], [7.836, 0.91, 17.88], [0.966, 6.042, 15.267], [7.619, 2.8, 20.338], [1.825, 2.797, 23.819], [0.785, 8.044, 24.666], [9.558, 6.326, 19.448], [1.325, 10.006, 20.061], [2.203, 3.229, 18.042], [5.54, 2.288, 18.213], [9.284, 3.034, 18.463], [7.11, 2.261, 15.639], [0.02, 7.519, 14.681], [5.051, 10.314, 17.683], [5.634, 5.156, 17.786], [4.766, 0.256, 15.188], [5.656, 3.958, 13.229], [0.974, 1.591, 14.031], [7.389, 5.868, 15.199], [8.847, 0.918, 12.53], [4.293, 3.277, 13.469], [5.769, 1.349, 16.556], [0.118, 0.422, 12.916], [0.65, 3.199, 14.29], [3.364, 8.577, 16.16], [6.03, 7.372, 15.264], [2.21, 3.587, 14.812], [5.736, 4.801, 14.64], [7.177, 7.287, 11.962], [5.235, 8.816, 16.149], [3.77, 4.765, 14.556], [0.77, 8.611, 16.065], [3.418, 5.118, 16.41], [8.072, 5.414, 13.522], [1.46, 5.929, 18.171], [2.528, 6.287, 21.845]]}, "structure_after_r2SCAN": {"cell_angstrom": [10.5, 10.5, 30.0], "elements": "O O Si O Si Si Si O O O O Si O O O O O O O Si O Si O Si O Si Si O O Si O Si O O O O O Si O O Si O Si Si O O Si O O O O Si Si O O O Si O Si O O O O O O O O Si O Si Si O O O O O Hf O O Hf Hf Hf O O Hf O O O O O Hf O O Hf Hf Hf Hf O O O O O Hf O Hf O O O Hf O O O O O O O Hf Hf Hf Hf Hf O Hf Hf O O O O O O Hf O O Hf O O O Hf O O Hf O O O O Nb O O O Be O Nb O O Nb Nb Be O O O O O Nb Nb O O O O O", "tags": "1010111001001001011010101001001001000011101110100000010011100111011000101121211111112112222112121211112112212112222211111121211111112111122111111111111111111111111111111", "positions_angstrom": [[3.525, 1.291, 10.163], [4.858, 1.587, 7.801], [5.096, 7.028, 9.577], [4.294, 5.002, 6.879], [0.75, 4.032, 11.508], [2.63, 1.612, 11.473], [8.479, 10.615, 16.864], [9.667, 4.363, 6.284], [8.791, 8.791, 8.427], [2.124, 3.147, 11.423], [9.619, 6.216, 7.947], [8.195, 3.984, 6.904], [4.415, 6.459, 10.92], [8.882, 0.385, 5.332], [7.023, 5.058, 6.548], [1.183, 5.539, 11.093], [2.601, 3.229, 6.068], [6.265, 4.847, 12.077], [7.705, 2.442, 10.722], [2.325, 1.642, 6.168], [10.187, 3.407, 10.414], [7.65, 1.052, 6.178], [9.525, 1.025, 16.022], [9.894, 7.629, 8.683], [10.611, 7.229, 12.874], [5.708, 5.776, 7.136], [1.197, 8.036, 6.408], [2.259, 7.895, 11.535], [0.794, 8.129, 8.005], [0.125, 5.529, 6.853], [5.972, 8.358, 9.883], [8.999, 10.402, 8.433], [2.305, 1.253, 7.772], [1.22, 0.725, 11.461], [0.942, 1.291, 5.426], [7.701, 0.554, 7.73], [5.988, 5.991, 8.724], [3.509, 1.893, 8.678], [6.946, 10.23, 11.444], [4.86, 8.63, 12.242], [3.739, 7.436, 12.028], [0.524, 9.231, 5.555], [6.302, 8.726, 11.42], [2.139, 9.844, 16.683], [0.434, 9.601, 13.709], [8.339, 3.732, 8.501], [7.514, 5.826, 12.005], [3.242, 3.494, 8.688], [4.696, 9.592, 7.244], [5.389, 7.23, 6.474], [7.774, 2.646, 6.125], [4.857, 0.524, 6.543], [4.173, 8.086, 7.152], [8.384, 5.178, 10.788], [3.883, 7.493, 8.646], [3.593, 0.827, 5.559], [8.615, 3.694, 10.104], [0.495, 1.969, 20.109], [0.82, 7.076, 11.424], [1.544, 5.079, 7.513], [6.196, 0.616, 5.645], [6.919, 8.324, 19.952], [3.388, 1.174, 12.812], [10.278, 7.581, 10.272], [0.556, 6.672, 5.787], [9.075, 0.368, 9.974], [0.133, 3.986, 12.977], [10.387, 0.167, 5.912], [2.803, 8.039, 6.291], [2.924, 4.26, 7.283], [8.071, 0.898, 11.136], [10.269, 0.291, 7.523], [5.179, 3.283, 21.453], [8.676, 1.506, 21.892], [6.236, 5.063, 22.867], [8.755, 9.302, 17.756], [1.961, 6.809, 23.844], [5.166, 6.804, 21.519], [8.18, 5.118, 16.366], [1.278, 6.711, 20.054], [5.539, 6.815, 19.326], [8.957, 3.006, 16.569], [2.007, 10.063, 18.29], [8.648, 8.57, 21.826], [9.646, 1.56, 23.622], [3.921, 5.138, 19.829], [7.076, 10.402, 16.047], [6.234, 1.562, 22.875], [8.432, 3.31, 23.969], [3.29, 8.561, 23.806], [7.124, 6.815, 22.249], [0.847, 8.584, 20.422], [9.917, 10.442, 19.811], [1.961, 10.306, 23.848], [4.189, 8.546, 21.995], [7.124, 3.312, 22.25], [1.907, 3.279, 20.001], [8.43, 6.805, 23.964], [7.334, 10.749, 20.202], [4.401, 3.01, 16.115], [7.147, 5.924, 20.212], [5.712, 8.368, 17.837], [9.648, 5.061, 23.609], [8.906, 7.66, 15.253], [3.251, 1.888, 14.663], [3.286, 1.559, 23.795], [0.209, 3.303, 22.906], [4.16, 8.474, 19.908], [7.124, 10.313, 22.252], [8.704, 5.127, 21.897], [0.568, 4.816, 20.418], [8.429, 10.307, 23.975], [0.208, 6.808, 22.908], [0.208, 10.306, 22.917], [6.233, 8.562, 22.876], [0.921, 5.056, 24.682], [4.261, 5.026, 21.975], [4.173, 1.604, 21.951], [4.418, 4.206, 17.92], [8.933, 4.971, 19.87], [1.512, 5.045, 16.685], [3.544, 6.588, 13.423], [9.646, 8.561, 23.618], [8.98, 8.704, 19.681], [3.288, 5.062, 23.794], [2.654, 10.207, 21.935], [3.094, 1.56, 20.186], [2.72, 3.426, 21.946], [10.569, 3.814, 15.789], [2.306, 0.773, 15.992], [5.638, 9.837, 19.363], [5.133, 10.337, 21.391], [0.921, 1.561, 24.691], [8.882, 1.697, 19.768], [8.01, 1.376, 17.892], [1.116, 6.408, 15.277], [7.778, 3.296, 20.375], [1.96, 3.308, 23.842], [0.92, 8.555, 24.689], [9.695, 6.829, 19.508], [1.455, 10.5, 20.093], [2.339, 3.672, 18.085], [5.71, 2.77, 18.22], [9.418, 3.522, 18.476], [7.203, 2.694, 15.633], [0.158, 7.877, 14.706], [5.168, 10.776, 17.714], [5.731, 5.638, 17.804], [4.875, 0.651, 15.218], [5.772, 4.248, 13.316], [1.088, 1.932, 14.084], [7.485, 6.27, 15.168], [8.897, 1.01, 12.542], [4.405, 3.586, 13.546], [5.875, 1.788, 16.573], [0.198, 0.734, 13.018], [0.741, 3.53, 14.309], [3.502, 8.978, 16.263], [6.152, 7.801, 15.292], [2.292, 3.949, 14.818], [5.815, 5.21, 14.644], [7.246, 7.457, 11.896], [5.364, 9.254, 16.171], [3.844, 5.116, 14.562], [0.896, 8.948, 16.141], [3.521, 5.507, 16.407], [8.184, 5.721, 13.524], [1.552, 6.359, 18.184], [2.661, 6.788, 21.869]]}, "run_times": ["melt and quench of 2 cells with the learned potential PET-MAD, 64 runs (169 atoms): 3,645 to 6,798 s each on 4 vCPUs (AMD EPYC).", "r²SCAN relaxation, 128 runs (169 atoms): 113 to 1,267 s each on 16 vCPUs (AMD EPYC, Intel Xeon).", "HSE06 single point, 4 runs (169 atoms): 490 to 841 s each on 16 vCPUs (AMD EPYC, Intel Xeon)."]}